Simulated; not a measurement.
{"formula": "La2Zn5In3", "space_group": "Ibam", "property": "orbital make-up of the electronic states", "method": {"name": "r²SCAN, with Löwdin's projections of the states", "program": "our DFT code", "known_error": "In our tests on 61 crystals, our DFT code and VASP agreed within 0.05 eV on a centre and 1 point on a share nine times in ten, but another choice of orbitals often changes a share by 10 to 60% of itself, and typically moves a centre by 0.1 eV, or by 0.3 for an early metal's d and 0.7 for a metal's p."}, "notes": ["Our DFT code projects the states on free atoms' orbitals, made orthogonal by Löwdin's method, and our own script averages over energy, so counts and shares are approximate.", "A shell's centre is the mean energy of the middle 80% of its filled states, over all its element's atoms, and its marks are the means around their 10% and 90% points. Its count includes its share of the bonds, so a formally empty shell has one too.", "In our tests against measurement (in arXiv:1505.05245 and arXiv:2007.11150), r²SCAN put the d states of Zn and Cd 1.6 to 3.2 eV too high.", "Energies are from the Fermi level, and states are counted down to −12 eV, or −17 for La 5d, Zn 3d, In 5s and In 5p. A shell may have gaps between its marks, so its centre is a mean and needn't be a level. Weight in a distant band can pull a mark far out, and the centre too.", "Densities of states are of both spins, and are converged to about 5%, except beside narrow peaks and in dips. Those at the Fermi level are averaged over about 0.1 eV, so beside a steep edge they take in its tail.", "The rest of the states lies in shells that aren't named, such as most elements' outer s, or in no orbital, as between the atoms. Most metals' empty p shells aren't projected on, so their neighbours' counts and shares take in part of that weight.", "The d shell of La is wide enough to take in part of the neighbours' states, so its weight in the filled states and at the Fermi level can be too high.", "The f shell of La is empty in the free atom, so its count is mixed in from other states, and its weight in the filled states and at the Fermi level depends much on the projection.", "These states are calculated without spin–orbit coupling, which would split In 5p."], "structure": {"cell": {"a": 10.961, "b": 12.674, "c": 6.332}, "sites": [["La", "8j", 0.2413, 0.1246, 0], ["Zn", "4a", 0, 0, 0.25], ["Zn", "8g", 0, 0.2656, 0.25], ["Zn", "8j", 0.1358, 0.368, 0], ["In", "4b", 0.5, 0, 0.25], ["In", "8j", 0.1266, 0.8685, 0]], "relaxed_in": "r²SCAN", "starting_structure": "a calculated one from the Alexandria database"}, "values": {"filled_shells": {"La 5d": {"electrons_per_atom": 2.5, "centre_eV": -1.89, "lower_mark_eV": -6.1, "upper_mark_eV": -0.3}, "La 4f": {"electrons_per_atom": 0.1, "centre_eV": -1.36, "lower_mark_eV": -4.4, "upper_mark_eV": -0.2}, "Zn 3d": {"electrons_per_atom": 10.0, "centre_eV": -7.46, "lower_mark_eV": -7.8, "upper_mark_eV": -7.1}, "In 5s": {"electrons_per_atom": 1.4, "centre_eV": -5.86, "lower_mark_eV": -8.4, "upper_mark_eV": -2.2}, "In 5p": {"electrons_per_atom": 2.9, "centre_eV": -2.43, "lower_mark_eV": -6.4, "upper_mark_eV": -0.6}}, "states_at_the_fermi_level_per_eV_per_atom": 0.3, "mean_states_per_eV_per_atom_in_ranges_from_the_fermi_level": {"−1.5 to 0 eV": 0.56, "−0.3 to 0 eV": 0.37, "0 to 0.3 eV": 0.31, "0 to 1.5 eV": 0.35}, "shares_at_the_fermi_level_percent": {"La 5d": 43, "In 5p": 29, "La 4f": 5, "In 5s": 2, "Zn 3d": 1, "the rest": 19}, "states_at_the_fermi_level_per_eV_per_atom_of_its_element": {"La 5d": 0.65, "La 4f": 0.081, "Zn 3d": 0.008, "In 5s": 0.024, "In 5p": 0.29}}, "ground_state": {"method": "r²SCAN", "program": "our DFT code", "energy_above_hull_meV_per_atom": 20, "magnetic_order": "none"}, "notes_on_the_results": {"notes": ["Within 1.5 eV of the Fermi level the density of states, per eV and atom and averaged over about 0.1 eV, is highest (0.76) at −1.15 eV. It stays above half of that from −1.58 to −0.18 eV, which reaches beyond those 1.5 eV. Within 1.5 eV of the Fermi level it is lowest (0.24) at +0.60 eV."]}, "run_times": {"this_property": ["Our DFT code, r²SCAN single point with density of states (20 atoms, 7×7×7 k-mesh, 12×12×12 k-mesh for the density of states): 95 s on 16 vCPUs (AMD EPYC)."]}}